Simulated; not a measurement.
{"formula": "V2Cr2Al", "space_group": "R-3m", "property": "magnetic ground state among collinear orders", "method": {"name": "r²SCAN", "program": "dft", "known_error": "On metals of V to Ni other than oxides and halides in our tests, it told rightly whether a magnet has a net moment or is an antiferromagnet in 82 of 96, made strong magnets' net moments 14% too large on average, and gave moments to 13 of 22 that have no magnetic order. Its competing phases and elements may have used any of our builds. Put on one zero, their energies agreed within 0.13 meV per atom in nine of ten, but about one magnetic run in fifty ended in another state."}, "notes": ["The moments are spins alone, and a site's is that within a sphere whose radius is about 0.4 of its atom's shortest bond.", "r²SCAN puts the magnetic metals Cr, Fe and Co too low in energy beside many of their compounds, so one that has been made can seem unstable, most of all where that element is among its competing phases.", "Plain r²SCAN's moments in the antiferromagnetic metals that we tested were about right where the measured ones are large, but 1 to 2 μB too high where those are about 2 μB or less. Plain r²SCAN also gives moments, small or large, to many metals that have no magnetic order."], "caution": "Some of these results are doubtful; see the notes after them.", "structure": {"cell": {"a": 4.239, "c": 13}, "sites": [["V", "6c", 0, 0, 0.2092], ["Cr", "6c", 0, 0, 0.4076], ["Al", "3a", 0, 0, 0]], "relaxed_in": "r²SCAN", "starting_structure": "a calculated one from the Alexandria database"}, "values": {"magnetic_order": "antiferromagnetic", "kind_of_order_is_decided_in_this_method": true, "net_moment_μB_per_formula_unit": 0.0, "site_moments_μB": {"V": [1.36, -1.36], "Cr": [2.05, -2.05], "Al": [0.04, -0.04]}, "list_of_orders": [{"order": "the ground state's order (spins opposed in all of the Cr–Cr pairs at 2.40 Å, all of the Cr–V pairs at 2.53 Å and all at 2.58 Å)", "energy_meV_per_magnetic_atom": -90}, {"order": "spins opposed in all of the Cr–Cr pairs at 2.40 Å, all of the Cr–V pairs at 2.53 Å and none at 2.58 Å", "energy_meV_per_magnetic_atom": -81}, {"order": "Cr opposed to V (spins opposed in none of the Cr–Cr pairs at 2.40 Å, all of the Cr–V pairs at 2.53 Å and all at 2.58 Å) (0.7 μB on V and 1.1 μB on Cr)", "energy_meV_per_magnetic_atom": 0}]}, "ground_state": {"method": "r²SCAN", "program": "dft", "energy_above_hull_meV_per_atom": 82}, "notes_on_the_results": {"notes": ["By their coarse meshes of k-points, the list's energies can be several meV off.", "Spins are opposed in all of the Cr–Cr pairs at 2.40 Å and in all of the Cr–V pairs at 2.53 Å.", "This is the lowest state found from 22 collinear starts. The list's distances and energies, per V or Cr atom, are from rougher runs with fewer k-points, on one structure close to the final one. With the two compared states relaxed and with the full k-points, this state lies 56 meV per V or Cr atom below the state without moments. The list leaves out further states, from +14.2 up."]}}